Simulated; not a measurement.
{"formula": "LiTaRuSi", "space_group": "F-43m", "property": "effective masses", "method": {"name": "r²SCAN without spin–orbit coupling or phonons, as the bare bands' conductivity masses, averaged over each edge's carriers at 300 K", "program": "The DFT code and BoltzTraP2 26.3.1", "known_error": "We have no test on the edges of a gap that may lie between d levels, whose masses depend strongly on the functional."}, "notes": ["The distance to the next band is the least at one k-point, among the states within 0.1 eV of the edge.", "Spin–orbit coupling splits a degenerate valence top, and in our tests on nine cubic crystals made the holes' density-of-states mass 1.8 times lighter.", "The remaining notes are on the crystal's structure and ground state.", "In an intermetallic compound, boride, carbide or silicide of a transition metal, the gap in r²SCAN can be too wide as well as too narrow."], "values": {"electron_mass_mₑ": 0.37, "electron_density_of_states_mass_mₑ": 0.74, "effective_density_of_conduction_states_at_300_K_per_cm3": 1.6e+19, "conduction_bottom_at": "X", "distance_to_the_next_conduction_band_eV": 1.4, "hole_mass_mₑ": 0.63, "hole_density_of_states_mass_mₑ": 2.5, "effective_density_of_valence_states_at_300_K_per_cm3": 1e+20, "valence_top_at": "L", "distance_to_the_next_valence_band_eV": 0.0}, "structure": {"cell": {"a": 6.008}, "sites": [["Li", "4a", 0, 0, 0], ["Ta", "4c", 0.25, 0.25, 0.25], ["Ru", "4b", 0.5, 0.5, 0.5], ["Si", "4d", 0.75, 0.75, 0.75]], "relaxed_in": "r²SCAN", "starting_structure": "a calculated one from the Open Quantum Materials Database"}, "ground_state": {"method": "r²SCAN", "program": "dft", "energy_above_hull_meV_per_atom": 0, "magnetic_order": "none"}, "notes_on_the_results": {"notes": ["Two bands meet at the valence top, to within 5 meV."]}, "run_times": {"this_property": ["r²SCAN single point with band energies, 6 runs (4 atoms, 432 k-points): from 5 s (bands at 45 k-points) to 13 s (bands at 320 k-points) on 4 vCPUs (Intel Xeon), summing to 55 s.", "BoltzTraP2, band interpolation and Boltzmann transport (4 atoms, 3 bands, 413 irreducible k-points): 35 s on 4 vCPUs (AMD EPYC).", "Together these used 6.0 vCPU-minutes."]}}